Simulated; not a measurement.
{"formula": "Ba2Ag5Zn5", "space_group": "Pmmm", "property": "orbital make-up of the electronic states", "method": {"name": "r²SCAN, with Löwdin's projections of the states", "program": "our DFT code", "known_error": "In our tests on 61 crystals, our DFT code and VASP agreed within 0.05 eV on a centre and 1 point on a share nine times in ten, but another choice of orbitals often changes a share by 10 to 60% of itself, and typically moves a centre by 0.1 eV, or by 0.3 for an early metal's d and 0.7 for a metal's p."}, "notes": ["Our DFT code projects the states on free atoms' orbitals, made orthogonal by Löwdin's method, and our own script averages over energy, so counts and shares are approximate.", "A shell's centre is the mean energy of the middle 80% of its filled states, over all its element's atoms, and its marks are the means around their 10% and 90% points. Its count includes its share of the bonds, so a formally empty shell has one too.", "In our tests against measurement (in arXiv:1505.05245 and arXiv:2007.11150), r²SCAN put the d states of Zn and Cd 1.6 to 3.2 eV too high.", "Energies are from the Fermi level, and states are counted down to −12 eV, or −17 for Ba 5p and Zn 3d. A shell may have gaps between its marks, so its centre is a mean and needn't be a level. Weight in a distant band can pull a mark far out, and the centre too.", "Densities of states are of both spins, and are converged to about 5%, except beside narrow peaks and in dips. Those at the Fermi level are averaged over about 0.1 eV, so beside a steep edge they take in its tail.", "The empty d shell of Ba is projected on for the shares, and not for the counts.", "The d shell of Ba is wide enough to take in part of the neighbours' states, so its weight at the Fermi level can be too high.", "These states are calculated without spin–orbit coupling, which would split Ba 5p."], "caution": "Some of these results are doubtful; see the notes after them.", "values": {"filled_shells": {"Ba 5p": {"electrons_per_atom": 6.0, "centre_eV": -13.74, "lower_mark_eV": -13.9, "upper_mark_eV": -13.3}, "Ag 4d": {"electrons_per_atom": 9.9, "centre_eV": -5.07, "lower_mark_eV": -6.0, "upper_mark_eV": -4.3}, "Zn 3d": {"electrons_per_atom": 10.0, "centre_eV": -7.47, "lower_mark_eV": -7.8, "upper_mark_eV": -7.0}}, "states_at_the_fermi_level_per_eV_per_atom": 0.44, "mean_states_per_eV_per_atom_in_ranges_from_the_fermi_level": {"−1.5 to 0 eV": 0.35, "−0.3 to 0 eV": 0.39, "0 to 0.3 eV": 0.51, "0 to 1.5 eV": 0.43}, "shares_at_the_fermi_level_percent": {"Ba 5d": 39, "Ag 4d": 4, "Zn 3d": 1, "the rest": 56}, "states_at_the_fermi_level_per_eV_per_atom_of_its_element": {"Ba 5d": 1.03, "Ag 4d": 0.043, "Zn 3d": 0.006}}, "structure": {"cell": {"a": 4.456, "b": 5.614, "c": 10.234}, "sites": [["Ba", "1a", 0, 0, 0], ["Ba", "1g", 0, 0.5, 0.5], ["Ag", "1d", 0.5, 0, 0.5], ["Ag", "2q", 0, 0, 0.3193], ["Ag", "2r", 0, 0.5, 0.1721], ["Zn", "1f", 0.5, 0.5, 0], ["Zn", "4v", 0.5, 0.2495, 0.2463]], "relaxed_in": "r²SCAN", "starting_structure": "a calculated one from the Alexandria database"}, "ground_state": {"method": "r²SCAN", "program": "our DFT code", "energy_above_hull_meV_per_atom": 61, "magnetic_order": "none"}, "notes_on_the_results": {"notes": ["Within 1.5 eV of the Fermi level the density of states, per eV and atom and averaged over about 0.1 eV, is highest (0.52) at +0.30 eV. Within 1.5 eV of the Fermi level it is lowest (0.24) at −1.40 eV.", "The rest of the states lies in shells that aren't named, such as most elements' outer s, or in no orbital, as between the atoms. At the Fermi level it is so large that the named shells are a poor description. Most metals' empty p shells aren't projected on, so their neighbours' counts and shares take in part of that weight."]}, "run_times": {"this_property": ["Our DFT code, r²SCAN single point with density of states, 2 runs (12 atoms, 224 k-points, 1,260-point k-mesh for the density of states): 34 to 91 s each on 16 vCPUs.", "Of these, the runs added for the analysis of the shells (methods run: r²SCAN) used 24 vCPU-minutes.", "Of these, the runs added for the analysis of the Fermi level (methods run: r²SCAN) used 9.1 vCPU-minutes.", "A calculation may also rest on runs that weren't added for it."]}}